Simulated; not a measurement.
{"formula": "CsBr4Cl", "space_group": "I4_1/amd", "property": "electric field gradients and quadrupole couplings", "method": {"name": "r²SCAN+rVV10", "program": "dft", "known_error": "In our tests on 74 crystals, 83 quadrupole couplings of various elements lay typically 10% from the measured ones, and within 25% four times in five, though small ones can be far off."}, "notes": ["The gradients are for atoms at rest. Vzz is the tensor's principal value of largest size. A coupling is the size of eQVzz/h, for the isotope's tabulated quadrupole moment Q (Stone, IAEA, INDC(NDS)-0833, 2021).", "The remaining notes are on the crystal's structure and ground state.", "The gap of a halide in r²SCAN+rVV10 is typically 25 to 35% too narrow, by our tests."], "structure": {"origin_choice": 2, "cell": {"a": 7.921, "c": 14.158}, "sites": [["Cs", "4a", 0, 0.75, 0.125], ["Br", "16h", 0, 0.0968, 0.6334], ["Cl", "4b", 0, 0.25, 0.375]], "relaxed_in": "r²SCAN+rVV10", "starting_structure": "a calculated one from the Alexandria database"}, "values": {"sites": {"Cs": {"Vzz_1e21_V_per_m2": -5.09, "asymmetry": 0.0, "isotope": "133Cs", "quadrupole_coupling_size_MHz": 0.422, "highest_NQR_line_MHz": 0.09}, "Br": {"Vzz_1e21_V_per_m2": 90.6, "asymmetry": 0.04, "isotope": "79Br", "quadrupole_coupling_size_MHz": 676, "highest_NQR_line_MHz": 338}, "Cl": {"Vzz_1e21_V_per_m2": -17.6, "asymmetry": 0.0, "Vzz_axis": "along c", "isotope": "35Cl", "quadrupole_coupling_size_MHz": 34.8, "highest_NQR_line_MHz": 17.4}}}, "ground_state": {"method": "r²SCAN+rVV10", "program": "dft", "energy_above_hull_meV_per_atom": 65, "magnetic_order": "none"}, "notes_on_the_results": {"notes": ["By Löwdin's projections, Cl's p orbital along the axis of Vzz holds 1.98 electrons, and the two across it 1.67 each on average. These counts move charge from anions to cations, so they compare only between sites with like neighbours, and to about 0.03 electron. In our tests such counts followed large changes of a gradient, but not always those of about 10%."]}, "run_times": {"this_property": ["r²SCAN+rVV10 single point with electric field gradients (12 atoms, 5×5×5 k-mesh): 28 s on 4 vCPUs (Intel Xeon).", "r²SCAN+rVV10 single point (12 atoms, 5×5×5 k-mesh): 35 s on 4 vCPUs (Intel Xeon).", "Together these used 4.2 vCPU-minutes."]}}